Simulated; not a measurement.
{"formula": "AgPbCl3", "space_group": "Cm", "property": "band gap", "method": {"name": "HSE06, without phonons or spin–orbit coupling, but for the values that name the coupling", "program": "dft", "known_error": "In our tests on 56 compounds of Tl, Pb or Bi, HSE06 without spin–orbit coupling missed the measured gap by 0.5 eV on average, and was usually too wide."}, "notes": ["HSE06's band edges were sought on its k-mesh, at points where the ground state's bands lie at or near their edges, and where its own levels pointed to a narrower gap. So a place that symmetry doesn't fix is usually taken from those bands, and is only rough.", "The change that spin–orbit coupling makes to the gap is from HSE06 made self-consistent with it.", "If this is a halide perovskite, its gap with the coupling is far too narrow: in our tests by 0.5 eV with germanium, and in static cubic cells by 1.1 to 2.1 with tin and 1.5 with lead.", "Coordinates of k are in the reciprocal axes of the conventional cell."], "caution": "The crystal's structure or ground state is in some doubt; see the notes after the results.", "structure": {"cell": {"a": 12.578, "b": 4.123, "c": 5.687, "beta": 110.53}, "sites": [["Ag", "2a", 0, 0, 0], ["Pb", "2a", 0.317, 0, 0.3645], ["Cl", "2a", 0.3458, 0, 0.8988], ["Cl", "2a", 0.649, 0, 0.1463], ["Cl", "2a", 0.9871, 0, 0.4996]], "relaxed_in": "r²SCAN+rVV10", "starting_structure": "a calculated one from the Alexandria database"}, "values": {"band_gap_eV": 3.87, "gap_type": "indirect", "valence_top_at": "near k = (0.87, 0.2, −0.47)", "conduction_bottom_at": "near k = (0.69, 0, 0.28)", "least_direct_gap_eV": 4.01, "least_direct_gap_at": "zone-boundary point k = (0.5, 0.5, −0.5)", "band_gap_with_spin_orbit_eV": 3.08, "least_direct_gap_with_spin_orbit_eV": 3.19}, "ground_state": {"method": "r²SCAN+rVV10", "program": "dft", "energy_above_hull_meV_per_atom": 75, "band_gap_eV": 3.07, "band_gap_with_spin_orbit_eV": 2.32, "magnetic_order": "none"}, "notes_on_the_results": {"notes": ["The remaining notes are on the crystal's structure and ground state.", "The crystal's relaxation moved far from the starting structure.", "The crystal's relaxation began in space group P1 with 5 atoms in the primitive cell, and ended within 0.03 Å of the higher symmetry of space group Cm.", "Another structure of this formula, one from Alexandria in space group R3c, lies 24 meV per atom below the crystal."]}, "run_times": {"this_property": ["HSE06 single point with band energies, 2 runs (5 atoms): 7 s (45 k-points, bands at 9 k-points) and 7 s (36 k-points, bands at 5 k-points) on 16 vCPUs.", "HSE06+SOC single point with band energies (5 atoms, 36 k-points, bands at 5 k-points): 76 s on 16 vCPUs (Intel Xeon).", "Together these used 24 vCPU-minutes."]}}